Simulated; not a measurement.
{"formula": "Al2W3O12", "space_group": "Pbcn", "property": "the optical frequencies, with the atoms that move in each", "method": {"name": "lattice dynamics at Γ, starting from the crystal as relaxed in optB86b-vdW", "program": "VASP 6.6.1", "run_in": "optB86b-vdW", "as_run": ["VASP calculated the vibrations at Γ from displacements in optB86b-vdW, for the relaxed crystal."], "in_general": "The harmonic frequencies at the zone centre of the primitive cell are calculated in the ground state's own method and magnetic order, for a metal or an insulator. They leave out the longitudinal shift, anharmonicity and the rest of the zone, so they can't show that a crystal is stable. Against 15 or more crystals' measurements, r²SCAN's and HSE06's highest frequency was typically 2 or 3% off, more if soft. Our DFT code gives the force constants, or VASP the forces on displaced atoms, from which our own scripts take them. The scripts impose the crystal's symmetry and the acoustic sum rule, and find the modes."}, "notes": ["VASP calculated the vibrations at Γ from displacements in optB86b-vdW, for the relaxed crystal."], "caution": "Some of these results are doubtful; see the notes after them.", "structure": {"cell": {"a": 12.59, "b": 9.108, "c": 9.182}, "sites": [["Al", "8d", 0.1203, 0.2503, 0.0357], ["W", "4c", 0, 0.5228, 0.25], ["W", "8d", 0.145, 0.1003, 0.3781], ["O", "8d", 0.0195, 0.1787, 0.422], ["O", "8d", 0.0616, 0.3668, 0.8858], ["O", "8d", 0.0989, 0.4081, 0.1697], ["O", "8d", 0.1398, 0.0938, 0.9038], ["O", "8d", 0.174, 0.1339, 0.1907], ["O", "8d", 0.2435, 0.1794, 0.493]], "relaxed_in": "optB86b-vdW", "starting_structure": "a calculated one from the Materials Project"}, "values": {"lowest_optical_vibration_at_Γ_in_cm⁻¹": -7, "highest_vibration_at_Γ_without_the_longitudinal_shift_in_cm⁻¹": 1033}, "notes_on_the_results": {"notes": ["Optical vibrations at Γ in cm⁻¹, each with the element that has the largest share of its kinetic energy: 7i (87% O), 49 (51% O), 55 (60% W), 56 (61% W), 60 (61% W), 65 (62% W), 66 (63% W), 68 (59% W), 71 (61% W), 72 (63% W), 72 (58% W), 76 (71% W), 87 (71% O), 88 (61% W), 89 (84% O), 89 (63% O), 92 (64% O), 93 (54% W), 95 (63% W), 97 (49% W), 102 (66% W), 104 (63% W), 106 (73% W), 107 (77% O), 111 (54% W), 113 (59% W), 114 (73% W), 116 (72% W), 120 (71% W), 121 (58% W), 124 (50% W), 125 (66% W), 126 (79% W), 127 (60% W), 128 (74% W), 130 (75% W), 132 (49% O), 146 (90% O), 147 (70% O), 152 (60% O), 153 (51% O), 154 (50% W), 159 (67% W), 160 (73% O), 164 (85% O), 166 (54% W), 177 (77% O), 185 (82% O), 191 (87% O), 192 (76% O), 194 (76% O), 198 (80% O), 201 (85% O), 203 (76% O), 207 (76% O), 210 (91% O), 213 (84% O), 215 (93% O), 227 (82% O), 230 (81% O), 230 (84% O), 232 (87% O), 236 (93% O), 236 (90% O), 238 (85% O), 258 (82% O), 260 (96% O), 260 (85% O), 263 (76% O), 264 (95% O), 266 (78% O), 267 (87% O), 268 (89% O), 270 (77% O), 273 (91% O), 274 (66% O), 278 (87% O), 281 (76% O), 283 (95% O), 283 (79% O), 285 (78% O), 287 (79% O), 288 (90% O), 288 (79% O), 289 (89% O), 289 (89% O), 291 (91% O), 296 (83% O), 298 (92% O), 301 (84% O), 307 (83% O), 307 (88% O), 308 (82% O), 316 (94% O), 320 (90% O), 321 (77% O), 325 (87% O), 326 (89% O), 328 (86% O), 330 (85% O), 332 (92% O), 335 (91% O), 336 (83% O), 336 (77% O), 339 (87% O), 341 (86% O), 342 (81% O), 346 (70% O), 350 (97% O), 352 (79% O), 355 (90% O), 356 (90% O), 357 (65% O), 361 (95% O), 362 (78% O), 363 (90% O), 370 (94% O), 374 (90% O), 374 (84% O), 376 (80% O), 378 (94% O), 378 (91% O), 379 (89% O), 379 (83% O), 380 (75% O), 381 (89% O), 385 (94% O), 390 (84% O), 392 (75% O), 419 (75% Al), 420 (66% Al), 426 (62% Al), 427 (75% Al), 428 (70% Al), 430 (67% Al), 432 (64% Al), 435 (65% Al), 436 (64% Al), 436 (54% Al), 439 (57% Al), 440 (64% Al), 443 (51% Al), 444 (58% Al), 447 (58% Al), 460 (67% Al), 461 (54% Al), 465 (70% Al), 466 (66% Al), 470 (69% Al), 472 (52% Al), 487 (68% Al), 502 (70% Al), 504 (70% Al), 829 (89% O), 829 (90% O), 831 (90% O), 833 (90% O), 833 (90% O), 840 (89% O), 840 (89% O), 843 (90% O), 844 (90% O), 844 (90% O), 855 (90% O), 873 (90% O), 875 (90% O), 875 (91% O), 880 (91% O), 880 (90% O), 884 (91% O), 886 (91% O), 886 (91% O), 887 (91% O), 888 (91% O), 892 (91% O), 892 (91% O), 894 (91% O), 895 (90% O), 906 (91% O), 907 (91% O), 908 (91% O), 909 (91% O), 970 (94% O), 977 (96% O), 977 (92% O), 988 (96% O), 996 (96% O), 1008 (98% O), 1010 (96% O), 1011 (98% O), 1011 (96% O), 1014 (98% O), 1015 (95% O), 1017 (97% O), 1017 (96% O), 1020 (94% O), 1027 (97% O), 1027 (96% O), 1028 (98% O), 1030 (100% O), 1033 (95% O). In a polar crystal these are the transverse frequencies.", "The lowest frequency is too near zero to tell whether the crystal would distort, since for such a vibration a real one under 30 cm⁻¹ can't be told from an imaginary one.", "By site, the lowest vibration's kinetic energy is 24% O4, 17% O1, 16% O6, 14% O2, 12% W1 and 12% O3.", "With an imaginary vibration, no element's frequency in step with its copies is given, nor the root mean square of all."], "on_the_method": {"caveats": ["The lowest frequency is too near zero to tell whether the crystal would distort, since for such a vibration a real one under 30 cm⁻¹ can't be told from an imaginary one."]}}, "run_times": {"this_calculation": ["VASP, optB86b-vdW forces in one displaced cell for Γ phonons, 51 runs (68 atoms, 8 k-points): 19 to 99 min each on 16 vCPUs, summing to 27 h."]}}